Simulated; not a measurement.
{"material": "amorphous Zr₆₁Sr₃₉ oxide", "nominal_atomic_percent": {"O": 61.69, "Sr": 14.94, "Zr": 23.37}, "how_its_cells_were_made": "The learned potential PET-MAD-S 1.6 cooled 6 melts of about 100 atoms (starting temperature 4000 to 4400 K) at 89 to 97 K/ps, with its pressure corrected to DFT's, to 45% of their starting temperature, and then to 300 K in a few ps. VASP, in r²SCAN+rVV10 without spin, then relaxed each glass's atoms and volume at 0 K. Springs kept the hot anions from pairing. So fast a quench leaves more disorder than a real glass has, and the composition may really crystallise or unmix.", "cell": "Number 3 of 6. One cell's values scatter about the glass's.", "atoms_in_the_cell": {"O": 61, "Sr": 15, "Zr": 23}, "structure": {"method": "A learned potential's quench, last relaxed in r²SCAN+rVV10 by our DFT code.", "cubic_cell_side_angstrom": 11.382, "positions_angstrom": {"O": [[9.08, 1.0, 2.65], [6.33, 4.2, 6.67], [2.38, 3.93, 10.59], [6.64, 10.69, 0.14], [3.7, 7.68, 2.72], [4.05, 10.55, 10.19], [11.26, 7.02, 10.22], [3.9, 6.37, 5.16], [5.9, 8.17, 4.32], [0.17, 0.19, 5.65], [9.35, 0.46, 11.07], [3.45, 10.89, 1.72], [1.44, 5.76, 0.94], [11.35, 2.18, 9.55], [2.66, 9.41, 5.1], [8.82, 0.44, 5.38], [1.59, 2.45, 6.84], [3.91, 4.81, 2.45], [6.17, 0.44, 5.69], [4.67, 8.68, 8.29], [9.02, 4.39, 6.97], [0.66, 4.82, 8.22], [2.7, 6.82, 9.08], [5.22, 5.38, 10.29], [8.2, 6.86, 5.73], [1.3, 5.44, 3.86], [2.38, 2.43, 2.24], [1.35, 9.09, 8.64], [10.24, 7.82, 7.83], [8.3, 6.08, 11.34], [8.3, 3.81, 1.56], [6.27, 11.21, 8.35], [9.94, 9.38, 4.55], [11.08, 2.26, 4.06], [8.4, 7.73, 2.9], [7.6, 8.49, 9.53], [2.2, 8.48, 0.14], [6.04, 1.76, 2.67], [6.02, 2.86, 9.2], [9.33, 4.98, 3.84], [3.58, 4.02, 8.11], [8.09, 2.81, 4.56], [11.1, 3.56, 1.62], [1.19, 7.09, 6.18], [1.52, 11.3, 11.37], [10.21, 6.33, 1.66], [0.58, 11.18, 2.78], [6.19, 6.67, 1.46], [10.99, 9.35, 0.79], [7.29, 10.36, 3.38], [9.58, 11.09, 8.22], [7.25, 6.05, 8.6], [7.6, 9.26, 6.64], [8.25, 1.91, 7.76], [8.69, 3.22, 10.01], [5.16, 8.23, 10.9], [6.7, 5.22, 3.67], [3.22, 1.7, 9.45], [3.9, 2.69, 4.62], [1.05, 8.19, 2.8], [4.59, 2.32, 0.42]], "Sr": [[10.6, 6.9, 4.16], [0.4, 9.46, 6.48], [4.88, 2.14, 7.07], [5.34, 9.39, 1.91], [4.73, 6.14, 7.72], [10.64, 9.53, 9.8], [10.49, 2.4, 6.39], [2.32, 4.53, 5.85], [4.92, 9.65, 6.12], [7.12, 1.94, 0.38], [10.38, 4.72, 10.92], [2.0, 1.12, 4.47], [11.31, 1.31, 0.94], [3.62, 6.43, 0.47], [8.71, 10.08, 1.35]], "Zr": [[7.86, 11.35, 7.11], [10.39, 11.33, 4.13], [4.29, 3.56, 10.1], [6.65, 6.79, 10.6], [1.48, 4.33, 2.24], [9.55, 3.13, 3.04], [8.32, 7.6, 7.67], [3.36, 0.66, 11.25], [0.23, 7.39, 0.83], [0.8, 6.78, 8.34], [8.11, 5.84, 2.0], [6.02, 9.88, 9.82], [5.11, 6.41, 3.49], [1.7, 3.06, 8.76], [7.58, 3.88, 8.38], [4.32, 2.86, 2.7], [9.54, 1.44, 9.41], [2.37, 7.63, 4.35], [1.67, 9.92, 1.61], [7.22, 0.95, 4.04], [7.86, 8.7, 4.51], [7.82, 4.71, 5.35], [3.05, 8.76, 9.59]]}}, "density": {"method": "The volume that VASP's r²SCAN+rVV10 gave after the learned potential's quench.", "known_error": "It was 4% from the measured density (root mean square) in 45 oxide glasses and dense films.", "g_per_cm3": 4.94}, "thermal_conductivity": {"method": "Calculated by the harmonic theory of Allen and Feldman, in r²SCAN+rVV10 without spin, by our plane-wave PAW DFT code. That relaxed the cell's atoms again at its volume, to 0.003 eV/Å, and found its force constants by perturbation theory, at 500 eV and Γ. They were interpolated to 4×4×4 wavevectors, with the long-ranged forces of the Born charges. A mode's diffusivity sums its couplings to the others by the heat flux, and we gave that sum's delta function a Gaussian's standard deviation of 0.98 meV, which is four spacings of the lower half of the modes. The modes have Bose–Einstein statistics, and the structure is frozen at every temperature. Anharmonicity, the long free paths of sound waves, any electrons' heat and a film's interfaces are left out.", "known_error": "It usually reads low, and it failed its check on films. For about 55 bulk oxide glasses at room temperature, it gave a median 0.8 of the measured value, and 0.65 to 1.1 for eight in ten. About a quarter of those were measured as diffusivities, which we multiplied by our own heat capacities. For 19 oxide and nitride films the median was 0.8 too, but that range was 0.5 to 1.6, and it predicted the changes between one laboratory's films no better than assuming none. In–Zn and In–Ga–Zn oxides read 0.45 to 0.75, and no oxide of Hf or Zr could be checked. Other temperatures are nearly unchecked, and the cold values can be much lower still, as Si₃N₄'s was at 100 K.", "at_300_k_w_per_m_k": 0.806, "along_x_y_and_z_at_300_k_w_per_m_k": [0.819, 0.817, 0.783], "by_temperature_w_per_m_k": {"100 K": 0.437, "150 K": 0.588, "200 K": 0.69, "250 K": 0.759, "300 K": 0.806, "400 K": 0.863, "500 K": 0.894, "600 K": 0.912}}, "dielectric_response": {"method": "Perturbation theory in r²SCAN+rVV10 by our DFT code, on a shifted 2×2×2 mesh, with the ions' part from the harmonic modes at Γ. One soft mode can dominate that part in a cell.", "known_error": "These weren't themselves checked against measurements. In 356 oxide cells both constants were a median 2% above those of a method in VASP, whose static constant erred by about 25% against measured oxides. That one was 1.6 to 1.8 times too high for five of nine films with much La or Zr, and only 0.4 to 0.6 of the four highest measured constants, those of Nb₂O₅, SrTa₂O₆, LaLuO₃ and a bismuth borate.", "electronic_dielectric_constant": 3.91, "static_dielectric_constant": 23.0, "mean_born_charges_e": {"O": -2.46, "Sr": 2.54, "Zr": 4.87}}, "run_times": ["r²SCAN+rVV10 relaxation, perturbation theory with a field and Allen–Feldman sums in our DFT code (99 atoms): 625 s on 16 vCPUs (AMD EPYC)."]}